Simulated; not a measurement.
{"formula": "Fe2V3P6O24Te", "space_group": "P1", "property": "altermagnetism and spin splitting", "method": {"name": "r²SCAN+U (U = 2.5 eV on Fe and 1 eV on V)", "program": "dft", "known_error": "Its classing of a given order agreed with a second analysis for all 137 antiferromagnets in our tests, so it is as sure as the calculated order and structure."}, "notes": ["These values belong to the calculated collinear order, which may well not be the real one, and another order would have others.", "The values leave out spin–orbit coupling.", "The remaining notes are on the crystal's structure and ground state.", "In our tests on oxides, the gap in r²SCAN with a U missed measured ones by 0.5 eV on average, and was about as often too wide as too narrow.", "r²SCAN+U can choose the wrong magnetic order, or give one to a crystal that really has none.", "With a U, an order of the d orbitals can distort a crystal far more than it really does."], "caution": "The crystal's structure or ground state is in some doubt; see the notes after the results.", "structure": {"cell": {"a": 8.424, "b": 8.489, "c": 8.495, "alpha": 61.22, "beta": 61.69, "gamma": 61.45}, "sites": [["Fe", "1a", 0, 0, 0], ["Fe", "1a", 0.5001, 0.4968, 0.5061], ["V", "1a", 0.3526, 0.3571, 0.3559], ["V", "1a", 0.6481, 0.6493, 0.6476], ["V", "1a", 0.8607, 0.8618, 0.8611], ["P", "1a", 0.0502, 0.465, 0.7493], ["P", "1a", 0.2543, 0.9435, 0.558], ["P", "1a", 0.4608, 0.7492, 0.0476], ["P", "1a", 0.5544, 0.2539, 0.9394], ["P", "1a", 0.7506, 0.0487, 0.4608], ["P", "1a", 0.9379, 0.5537, 0.2562], ["O", "1a", 0.016, 0.6177, 0.815], ["O", "1a", 0.0539, 0.2673, 0.9157], ["O", "1a", 0.0967, 0.9389, 0.7502], ["O", "1a", 0.1036, 0.4833, 0.3244], ["O", "1a", 0.1904, 0.9432, 0.417], ["O", "1a", 0.2442, 0.4384, 0.5929], ["O", "1a", 0.2609, 0.9148, 0.0552], ["O", "1a", 0.3187, 0.1096, 0.4911], ["O", "1a", 0.4178, 0.7509, 0.5864], ["O", "1a", 0.4204, 0.1944, 0.9214], ["O", "1a", 0.4312, 0.5886, 0.2386], ["O", "1a", 0.4735, 0.3139, 0.1092], ["O", "1a", 0.5052, 0.6909, 0.8824], ["O", "1a", 0.5908, 0.4182, 0.7495], ["O", "1a", 0.5919, 0.2412, 0.4329], ["O", "1a", 0.6137, 0.8116, 0.0204], ["O", "1a", 0.6918, 0.886, 0.4981], ["O", "1a", 0.7443, 0.585, 0.416], ["O", "1a", 0.7488, 0.0941, 0.9418], ["O", "1a", 0.8144, 0.0133, 0.6167], ["O", "1a", 0.8881, 0.5087, 0.6841], ["O", "1a", 0.9178, 0.0589, 0.2632], ["O", "1a", 0.9356, 0.4105, 0.1969], ["O", "1a", 0.9416, 0.7437, 0.0939], ["Te", "1a", 0.1522, 0.153, 0.1485]], "relaxed_in": "r²SCAN+U (U = 2.5 eV on Fe and 1 eV on V)", "starting_structure": "a calculated one from the Materials Project"}, "values": {"is_altermagnet": false, "largest_spin_moment_within_a_sphere_μB": 3.53}, "ground_state": {"method": "r²SCAN+U", "program": "dft", "energy_above_hull_meV_per_atom": 49, "magnetic_order": "antiferromagnetic", "kind_of_order_is_decided_in_this_method": false}, "notes_on_the_results": {"notes": ["In the calculated order, spins are parallel out to 2.85 Å, and opposed in all of the Fe2–V1 pairs at 2.99 Å and in none of the Fe2–V2 pairs at 3.02 Å. An element's sites are numbered as they come in the structure. The real crystal's pattern can be another.", "It isn't an altermagnet, since a translation takes one spin's atoms to the other's, which makes the two spins' bands the same at every k-point. None of the orders that were searched is one.", "The remaining notes are on the crystal's structure and ground state.", "The crystal's relaxation began in space group R3 with 36 atoms in the primitive cell, and didn't keep that symmetry.", "The magnetic order is undecided, since the lowest states are too close to rank with confidence."]}}